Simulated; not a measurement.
{"formula": "Ca2Ge0.125Si0.875O4", "space_group": "Pnma", "property": "random alloy", "of": {"alloy": "Ca2Ge1-xSixO4", "x": 0.875}, "method": {"name": "r²SCAN on a special quasirandom cell of 112 atoms, at 0 K and without the entropy of mixing; the gap is HSE06's without spin–orbit coupling, self-consistent on one k-point, plus what a dense mesh adds in the end members, and with degenerate band edges averaged", "program": "The DFT code, and icet 4.0 for the arrangement", "known_error": "In our tests on crystals other than halides to which it gave 4 to 6 eV, HSE06 missed 14 measured band gaps by 0.4 eV on average, nearly always too narrow, and 28 edges of absorption by as much, either way."}, "notes": ["In our tests two codes' mixing energies differed by up to 1.3 meV per atom, which here would be 0.08 eV in the interaction parameter.", "The cell holds only 2 Ge atoms, so it is a rough stand-in for a random alloy, above all for the bowing.", "The distances are means over each shared site's 4 nearest atoms.", "Coordinates of k are in the reciprocal axes of the conventional cell."], "structure": {"cell": {"a": 11.231, "b": 6.751, "c": 5.096}, "sites": [["Ca", "4a", 0, 0, 0], ["Ca", "4c", 0.2195, 0.25, 0.4907], [{"Ge": 0.125, "Si": 0.875}, "4c", 0.4037, 0.25, 0.9275], ["O", "4c", 0.04, 0.25, 0.704], ["O", "4c", 0.4073, 0.25, 0.2494], ["O", "8d", 0.1625, 0.554, 0.2952]], "relaxed_in": "r²SCAN", "starting_structure": "one between the relaxed Ca2GeO4 and Ca2SiO4, both begun in the structure of Ca2GeO4, which is a measured one from the Crystallography Open Database"}, "values": {"band_gap_eV": 5.84, "band_gap_with_spin_orbit_eV": 5.84, "gap_type": "indirect", "valence_top_at": "zone-boundary point k = (0, 0, 0.5)", "conduction_bottom_at": "Γ", "least_direct_gap_eV": 6.02, "bowing_at_this_x_eV": 0.31, "end_members_gaps_in_this_structure_eV": {"Ca2GeO4": 5.46, "Ca2SiO4": 5.94}, "mixing_energy_meV_per_atom": 0.7, "interaction_parameter_eV_per_shared_site": 0.045, "formation_energy_eV_per_atom": -3.261, "density_g_per_cm3": 3.06, "volume_Å3_per_atom": 13.8, "volume_above_vegards_law_percent": 0.0, "mean_nearest_neighbour_distances_Å": {"Ge–O": 1.76, "Si–O": 1.64}}, "ground_state": {"method": "r²SCAN", "program": "dft", "energy_above_hull_meV_per_atom": 1}, "notes_on_the_results": {"notes": ["The structure is the supercell's average, in Ca2GeO4's symmetry, and the atoms lie up to 0.12 Å from its sites. A learned potential took the relaxation's first steps, and DFT finished it.", "The formation energy is relative to fcc Ca, diamond Ge, diamond Si and O₂ molecules."]}, "run_times": {"this_property": ["r²SCAN single point, 2 runs (28 atoms): 15 s (24 k-points, spin-polarised) and 32 s (108 k-points) on 4 vCPUs.", "r²SCAN relaxation (28 atoms, 24 k-points, 4 steps): 16 s on 4 vCPUs (AMD EPYC 9R45).", "r²SCAN single point with band energies, 2 runs (28 atoms, 24 k-points): 6 s (bands at 16 k-points) and 9 s (bands at 52 k-points) on 16 vCPUs (AMD EPYC).", "The learned potential PET-MAD, first guess at the structure, which DFT may not use (28 atoms): 14 s on 4 vCPUs (AMD EPYC).", "r²SCAN single point, 3 runs (28 atoms): from 12 s (24 k-points, spin-polarised) to 26 s (32 k-points) on 4 vCPUs (AMD EPYC), summing to 61 s.", "r²SCAN single point (28 atoms, 108 k-points): 10 s on 16 vCPUs (AMD EPYC).", "r²SCAN relaxation, 2 runs (4 steps): 8 s (28 atoms, 24 k-points) and 61 s (112 atoms, 2×2×2 k-mesh) on 16 vCPUs (AMD EPYC).", "r²SCAN single point with band energies, 3 runs: from 9 s (28 atoms, 24 k-points, bands at 25 k-points) to 19 s (112 atoms, 1 k-point, bands at 3 k-points) on 16 vCPUs (AMD EPYC), summing to 42 s.", "r²SCAN single point with band energies, 2 runs (28 atoms, 4 k-points, bands at 3 k-points): 13 s each on 4 vCPUs (AMD EPYC).", "The learned potential PET-MAD, relaxations of the shaken end members, with the choice of their supercell (112 atoms): 67 s on 4 vCPUs (AMD EPYC).", "HSE06 single point with band energies, 4 runs (28 atoms, bands at 3 k-points): from 23 s (18 k-points) to 37 s (4 k-points) on 16 vCPUs (AMD EPYC), summing to 1.9 min.", "icet and the learned potential PET-MAD, search for a special quasirandom structure, and its relaxation to start DFT from (112 atoms): 40 s on 4 vCPUs (AMD EPYC).", "r²SCAN+SOC single point with band energies, 2 runs (28 atoms, 4 k-points, bands at 3 k-points): 13 to 15 s each on 16 vCPUs (AMD EPYC).", "HSE06 single point with unfolded bands (112 atoms, 1 k-point, bands at 3 k-points): 19 min on 16 vCPUs (AMD EPYC).", "Together these used 6.7 vCPU-hours.", "Its runs, timed or not, include those on its pure end members."]}}